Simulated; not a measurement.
{"formula": "Na8GeAs4", "space_group": "Fd-3m", "property": "point defect", "of": {"defect": "Ge vacancy"}, "method": {"name": "HSE06 supercell at one k-point, with the atoms held where r²SCAN left them after a search in PBEsol, and corrected for its size", "program": "VASP 6.6.1, with our DFT code for the band gap and the permittivities, our DFT code for the step to the valence-band top, and pydefect 0.10.1 for the correction", "known_error": "This sort of defect wasn't checked systematically, but donors' levels deeper than 0.1 eV were 0.3 eV from measured ones on average, and anion vacancies' 0.5 eV. Any check of this hybrid's levels against measurement, here or in the notes, used r²SCAN's step from the supercell's highest filled level to the valence-band top. None was repeated with the hybrid's own step, which is used here. That step is calculated in our DFT code, and is taken to be the same in VASP."}, "notes": ["Charges from +2 to −4 were calculated, in a supercell of 52 atoms whose images lie 9.7 Å apart. There, at one mean-value k-point, away from Γ, VASP relaxed 41 defect structures with PBEsol, and then, with r²SCAN, the best at each charge that the defect held. A relaxation stops, often at its first step in the second functional, once it is predicted to gain under 4 meV more in the first or 8 meV in the second, and that gain is counted. One that runs out of steps may have up to 50 meV left. The size correction (after Kumagai and Oba) uses a static permittivity of 10.3, from our DFT code's perturbation theory with r²SCAN. That functional gives this crystal a direct gap of only 0.44 eV, so the permittivity is a rough one, from a coarse k-mesh that avoids the points of high symmetry."], "caution": "Some of these results are doubtful; see the notes after them.", "values": {"host_band_gap_eV": 0.71, "stable_charges": [2, 1, 0], "further_charges_may_be_stable": true, "transition_levels": [{"charges": "+2/+1", "above_valence_band_eV": 0.4, "below_conduction_band_eV": 0.3}, {"charges": "+1/0", "above_valence_band_eV": null, "below_conduction_band_eV": null}]}, "structure": {"origin_choice": 2, "cell": {"a": 13.732}, "sites": [["Na", "16c", 0, 0, 0], ["Na", "48f", 0.3986, 0.125, 0.125], ["Ge", "8a", 0.125, 0.125, 0.125], ["As", "32e", 0.2304, 0.2304, 0.2304]], "relaxed_in": "r²SCAN", "starting_structure": "a guess, made by putting other elements into another crystal's structure, and relaxing or resizing it with learned potentials"}, "ground_state": {"method": "r²SCAN", "program": "our DFT code", "energy_above_hull_meV_per_atom": 0, "magnetic_order": "none"}, "notes_on_the_results": {"notes": ["VASP then ran HSE06 on three of the defect's structures and on the perfect cell, with the atoms held. Those are the states that were stable in r²SCAN or might become so, and the hybrid hasn't tested any other charge. The valence-band top is the perfect cell's highest level, moved by HSE06's own step from its k-point to the true top, and the gap of 0.7 eV is HSE06's by our DFT code. The step from the perfect cell's highest filled level to the valence-band top is 0.08 eV, by two HSE06 runs in our DFT code on r²SCAN's structures: the perfect supercell at its one k-point, and the crystal's own cell on a k-mesh. Having only one k-point shifts that level, usually downwards through the exact exchange, and counting the step from it cancels that error.", "A hybrid can put a charge's structures and spins in another order than r²SCAN does, and tends to favour bonds between anions. So any other one that r²SCAN had relaxed was to be repeated too, if by r²SCAN's differences of energy it would come within 0.2 eV of being stable in HSE06, within 0.5 eV at a charge that HSE06 hadn't yet run, or within 0.8 eV where it has more such bonds than r²SCAN's choice. None came so near.", "As the Fermi level rises through the gap, the defect's charge goes from +2 to +1, then 0. (+2/+1) lies 0.40 eV above the valence-band top and 0.30 eV below the conduction-band bottom. (+1/0) isn't settled: at a charge of 0, a further electron may well be held like the one before it, but this method can't show by how much. It isn't known whether the defect can turn negative.", "Counting from the valence-band top, the study from r²SCAN's energies, in the same gap, has (+2/+1) at 0.39 eV; (+1/0) not settled.", "At a charge of +1, with one unpaired electron, one As atom nearby moves 2.4 Å, into the empty site, and then has 3 As at 2.55 Å and 4 Na at 2.95 to 3.03 Å. At a charge of +2, one As atom nearby moves 2.4 Å, into the empty site, and then has 3 As at 2.48 to 2.54 Å and 4 Na at 2.96 to 3.00 Å.", "At a charge of −2 or above, the vacancy's holes can bond the anions around it in many ways. So further starting structures brought those anions together, or moved one towards the empty site. The most promising new structures, if any, were also relaxed in r²SCAN, and count where it finds them clearly lower. A still lower one isn't ruled out. Not every starting structure settled in the search for a distortion that traps an electron at a charge of +2, so a lower state at a charge of +1 may have been missed.", "These further numbers aren't settled. By HSE06's own states, at +2, +1 and 0, (+1/0) lies 0.25 eV inside the conduction band.", "At a charge of +1 and +2 it has in effect become As on Ge's site beside a vacancy of As. No barrier to that change was calculated, so a plain vacancy may persist, with other levels. Only the nearest neighbours are listed, so longer bonds may be left out.", "The remaining notes are on the crystal's structure and ground state.", "In r²SCAN, a gap as narrow as this crystal's is often half the real one, or less."]}, "run_times": {"this_property": ["Our DFT code, r²SCAN single point (26 atoms, 16 k-points): 12 s on 4 vCPUs (Intel Xeon).", "Our DFT code, HSE06 single point with band energies (26 atoms, 3×3×3 k-mesh, bands at 1 k-point): 44 s on 32 vCPUs (AMD EPYC).", "Our DFT code, r²SCAN single point with band energies (26 atoms, 3×3×3 k-mesh, bands at 4 k-points): 25 s on 4 vCPUs (Intel Xeon).", "Our DFT code, r²SCAN DFPT permittivity and Born charges with their ground state (26 atoms, 16 k-points): 5.1 min on 16 vCPUs (AMD EPYC).", "Our DFT code, r²SCAN DFPT Γ-point phonons with their ground state (26 atoms, 16 k-points): 27 min on 16 vCPUs (Intel Xeon).", "pydefect, finite-size charge corrections, 41 runs: 2 to 3 s each on 4 vCPUs, summing to 95 s.", "Our DFT code, HSE06 single point of the perfect supercell for the step to the valence-band top (52 atoms, 1 k-point): 32 s on 16 vCPUs (Intel Xeon).", "Our DFT code, HSE06 single point with band edges for the step to the valence-band top (26 atoms, 64 k-points): 64 s on 16 vCPUs (Intel Xeon).", "Its runs, timed or not, include those on the perfect crystal, and the semilocal search for the defect's structures."]}}